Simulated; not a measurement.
{"formula": "Ba2GeS4", "space_group": "Pnma", "property": "doping limits", "method": {"name": "r²SCAN+rVV10 supercells of the charged native defects, at one k-point, corrected for their size, and set against HSE06's band edges", "program": "VASP 6.6.1, with our DFT code for the band edges and the permittivity, and pydefect 0.10.1 for the correction", "known_error": "Where two crystals' limits differed by 0.75 eV or more, the one with the lower value had reached the higher measured carrier density in 26 of 26 p-type pairs, mostly against three oxides, and 36 of 47 n-type ones, and in wide gaps the limits can be too hopeful by 0.7 eV or more."}, "notes": ["A limit is the Fermi level at which the first of these native defects costs nothing, and says nothing of whether a dopant dissolves or is shallow.", "The remaining notes are on the crystal's structure and ground state.", "A real form can lie above another if it is made at high pressure or temperature. DFT can also misrank two forms, as r²SCAN puts rutile above anatase, and hcp Co above bcc.", "The gap in r²SCAN+rVV10 is typically 20 to 30% too narrow, by our tests."], "caution": "Some of these results are doubtful; see the notes after them.", "values": {"host_band_gap_eV": 3.37, "p_type_limit_above_valence_band_eV": null, "n_type_limit_below_conduction_band_eV": null, "growth_for_these_limits": "the best for each doping"}, "structure": {"cell": {"a": 8.963, "b": 6.831, "c": 12.279}, "sites": [["Ba", "4c", 0.0186, 0.25, 0.1704], ["Ba", "4c", 0.3738, 0.25, 0.9179], ["Ge", "4c", 0.2725, 0.25, 0.5754], ["S", "4c", 0.0161, 0.25, 0.9048], ["S", "4c", 0.1877, 0.25, 0.4062], ["S", "8d", 0.1743, 0.5131, 0.6471]], "relaxed_in": "r²SCAN+rVV10", "starting_structure": "a measured one from the Crystallography Open Database"}, "ground_state": {"method": "r²SCAN+rVV10", "program": "our DFT code", "energy_above_hull_meV_per_atom": 15, "magnetic_order": "none"}, "notes_on_the_results": {"notes": ["The perfect crystal gains by a distortion that a defect or a carrier set off in another calculation, so it is probably unstable at 0 K, and these numbers are for the undistorted form.", "The limits are from vacancies of Ba, Ge and S; the vacancy of a whole GeS₄ ion; interstitial Ba, Ge and S; the antisites S on Ba, S on Ge, Ba on S, Ge on Ba and Ge on S. Net charges are in brackets, with any spin. With its electrons paired, each is taken at its usual charges, or, if it has none, at growing charges of both signs, up to one that is too great for it, and beyond 4 only as far as its ions' full charges lead. Unpaired electrons are tried where one of those states has a level for them. A listed state needn't be the defect's stable one anywhere in the gap, and at a high charge may include carriers that the host traps beside it. No molecular ion was calculated as an interstitial. The supercell has 56 atoms, and its images lie 11.3 Å apart. There, at one mean-value k-point, away from Γ, VASP relaxed 78 defect structures with PBEsol, and then, with r²SCAN+rVV10, each defect's best at each charge that it held. A relaxation stops, often at its first step in the second functional, once it is predicted to gain under 4 meV more in the first or 8 meV in the second, and that gain is counted. One that runs out of steps may have up to 50 meV left. The size correction (after Kumagai and Oba) uses a static permittivity of 13 to 21 by axis.", "Aligned by the mean electrostatic potential, HSE06's valence-band top lies 0.38 eV below r²SCAN+rVV10's, and its conduction-band bottom 0.23 eV above r²SCAN+rVV10's, whose gap is 2.76 eV with the supercell's settings. HSE06 can make a gap this wide too narrow, and both limits too hopeful. In our tests the limits were up to 0.7 eV too hopeful in main-group oxides and nitrides, and the gaps fell shortest in salts, while those of titanates and a tantalate were about right. The chemical potentials are bounded by the crystal's competing phases, calculated in our DFT code with r²SCAN+rVV10 at 0 K. Any lower form of its own formula is ignored.", "p-type limit: not settled, since the whole cell rearranged around one form of the S vacancy (2+), interstitial Ge (4+), interstitial Ge (2+), S on Ba (2+), S on Ba (4+) and S on Ba (+), which might pin first. The structures that did settle put it at 0.27 eV or more, counted from the valence-band top into the gap. With the Fermi level at that value, S on Ge (2+) and the S vacancy (2+) cost nothing. This is with chemical potentials, counted from the elements at 0 K, of −5.29 eV for Ba, −1.43 eV for Ge and −0.01 eV for S, in equilibrium with solid BaGeS₃ from the Materials Project.", "In that growth, with the Fermi level at the valence-band top, the formation energies, in the order in which the donors would pin it, are −0.54 eV for S on Ge (2+), −0.54 eV for the S vacancy (2+), −0.17 eV for Ge on Ba (2+), 0.36 eV for the GeS₄ vacancy (4+), 0.64 eV for the S vacancy (+, spin 1/2), 0.66 eV for S on Ge (+, spin 1/2), 0.87 eV for Ge on Ba (+, spin 1/2) and 1.75 eV for interstitial Ba (2+). For Ba on S (2+), Ba on S (4+), Ba on S (3+) and Ba on S (+) there is only a rough estimate from PBEsol, by which each would pin the Fermi level later. S on Ge (2+) has 4 S at 2.00 Å, where Ge had 4 S at 2.19 to 2.21 Å.", "n-type limit: not settled, since the whole cell rearranged around S on Ba (2−) and S on Ba (4−), which might pin first. The structures that did settle put it at 1.04 eV or more, counted from the conduction-band bottom into the gap. With the Fermi level at that value, the Ba vacancy (2−) costs nothing. This is with chemical potentials, counted from the elements at 0 K, of −4.12 eV for Ba, 0.00 eV for Ge and −0.96 eV for S, in equilibrium with elemental Ge and solid Ba₃GeS₅ from the Materials Project.", "In that growth, with the Fermi level at the conduction-band bottom, the formation energies, in the order in which the acceptors would pin it, are −2.09 eV for the Ba vacancy (2−), −1.93 eV for the Ge vacancy (4−), −0.81 eV for the Ge vacancy (3−, spin 1/2), 0.83 eV for Ge on S (2−), 1.09 eV for the S vacancy (2−) and 1.53 eV for Ge on S (−, spin 1/2). For a lower form of the S vacancy (2−), interstitial S (2−), Ba on S (2−) and Ba on S (4−) there is only a rough estimate from PBEsol, by which each would pin the Fermi level later. Around the Ba vacancy (2−), its 8 nearest S (at first 3.21 to 3.55 Å away) move by up to 0.5 Å outwards and 0.1 Å inwards, and its nearest Ge (at first 3.57 Å away) moves by under 0.05 Å on average.", "The S vacancy (−) is left out, since it doesn't hold that charge here, and gives electrons to the conduction band or to distant atoms. Whether a defect holds a charge was tested only in PBEsol or r²SCAN, so a state that is left out might be held with the Fermi level between r²SCAN's band edge and HSE06's. A hole or an electron in a wide orbital that is made of a band's own states is taken to move with that band's edge from r²SCAN to HSE06. The formation energies above include that change, which is 0.45 eV for the S vacancy (2−).", "The remaining notes are on the crystal's structure and ground state.", "The crystal lies 15 meV per atom above another structure of this formula, one built by analogy with a form of Sr₂GeS₄, in space group P2_1/m."]}, "run_times": {"this_property": ["Our DFT code, r²SCAN single point (28 atoms, 18 k-points): 24 s on 4 vCPUs (AMD EPYC).", "Our DFT code, r²SCAN single point (28 atoms, 48 k-points): 8 s on 16 vCPUs (AMD EPYC).", "Our DFT code, r²SCAN single point with band energies, 2 runs (28 atoms, 18 k-points): 13 s (bands at 19 k-points) and 22 s (bands at 44 k-points) on 16 vCPUs (AMD EPYC).", "Our DFT code, HSE06 single point with band energies (28 atoms, 18 k-points, bands at 1 k-point): 3.6 min on 32 vCPUs (AMD EPYC).", "Our DFT code, r²SCAN single point with band energies (28 atoms, 32 k-points, bands at 4 k-points): 14 s on 16 vCPUs (AMD EPYC).", "Our DFT code, r²SCAN DFPT Γ-point phonons, permittivity and Born charges with their ground state (28 atoms, 24 k-points, further k-points of its own for the field's response): 3.8 min on 16 vCPUs (AMD EPYC).", "pydefect, finite-size charge corrections, 94 runs: 2 to 3 s each on 4 vCPUs (AMD EPYC), summing to 4.1 min.", "Our DFT code, r²SCAN DFPT permittivity and Born charges with their ground state (28 atoms, 24 k-points, further k-points of its own for the field's response): 2.8 min on 16 vCPUs (AMD EPYC).", "Our DFT code, RPA@r²SCAN dielectric matrix at one q-point with its ground state (28 atoms, 2 k-points, 3,136 empty bands, 100 eV screening cutoff): 6.1 min on 16 vCPUs (AMD EPYC).", "Our DFT code, DD-RSH-CAM single point (28 atoms, 18 k-points): 3.7 min on 32 vCPUs (AMD EPYC).", "Our DFT code, DD-RSH-CAM's screened stand-in single point with band energies (28 atoms, 18 k-points, bands at 1 k-point): 5.1 min on 32 vCPUs (AMD EPYC).", "Its runs, timed or not, include those on the perfect crystal, and any on an element, but not those behind its hull of competing phases."]}}